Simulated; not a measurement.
{"formula": "MnIrSe4", "space_group": "P2/m", "property": "magnetocrystalline anisotropy and orbital moments", "method": {"name": "r²SCAN with spin–orbit coupling, in the projected form, by second variation, summed by tetrahedra", "program": "dft", "known_error": "On 20 ferromagnetic metals in our tests, given their measured structures and orders, it had the measured easy direction for 16 and the anisotropy constant within a factor of two for 10, but another order can reverse its sign. r²SCAN has no unique form for spins that can tilt. On 60 random magnets with small cells, in the DFT code but with smearing, older PAW data and coarser k-meshes, the spin–orbit part in its multicollinear form, which we trust less, differed from the projected form's by a median of 21%, and had the other sign for 6. In the projected form, second variation came within 10% of self-consistent runs for 56 of the 58 of those that had both."}, "notes": ["With so heavy an element, second variation can be a third off a self-consistent result.", "The anisotropy is for 0 K, and includes the dipolar energy. We haven't tested the orbital moments against measurements.", "An element's sites are numbered as they come in the structure.", "The remaining notes are on the crystal's structure and ground state.", "Without a U, r²SCAN+rVV10 can turn an insulating sulfide or selenide with moments into a metal, as r²SCAN did GaV₄S₈ in our tests, though most such metals had no gap in HSE06 either.", "r²SCAN+rVV10 can give a metal moments that are too large, or that the real one lacks, and can choose the wrong order."], "structure": {"cell": {"a": 5.295, "b": 3.674, "c": 6.221, "beta": 89.67}, "sites": [["Mn", "1a", 0, 0, 0], ["Ir", "1f", 0, 0.5, 0.5], ["Se", "2m", 0.2556, 0, 0.6574], ["Se", "2n", 0.2515, 0.5, 0.1617]], "relaxed_in": "r²SCAN+rVV10", "starting_structure": "a calculated one from the Alexandria database"}, "values": {"anisotropy_constant_MJ_per_m3": 0.23, "anisotropy_energy_meV_per_magnetic_atom": 0.17, "easy_axis": "[1 0 0.30]", "hard_axis": "b", "direction_is_clear_of_the_k_point_error": true, "orbital_moments_μB": {"spins along [1 0 0.30]": {"Mn": 0.014, "Se1": 0.011, "Se2": 0.008}, "spins along [−0.42 0 1]": {"Mn": 0.023, "Se1": 0.004, "Se2": 0.012}}}, "ground_state": {"method": "r²SCAN+rVV10", "program": "dft", "energy_above_hull_meV_per_atom": 55, "magnetic_order": "antiferromagnetic"}, "notes_on_the_results": {"notes": ["In the calculated order, spins are parallel out to 5.30 Å, and opposed in all of the Mn–Mn pairs at 6.22 Å and in none at 6.44 Å. The real crystal's pattern can be another.", "Spin–orbit coupling is added to the collinear state by second variation. In r²SCAN the spin moments within atomic spheres are Mn ±3.33, Se1 ±0.08, Se2 ±0.12 μB.", "The easiest direction is [1 0 0.30]. Spins along [−0.42 0 1] cost 0.175 meV per magnetic atom more, and along b, the hardest, 0.717. The barrier between the first two is K = 0.231 MJ/m³, to within about 0.057 from the k-points and how they are summed.", "In meV per magnetic atom, the energy along [−0.42 0 1] less that along [1 0 0.30] is made of +0.116 from spin–orbit coupling in second variation with smearing, +0.034 from removing the smearing and +0.025 from the dipolar fields between the atoms (without a sample's shape). Half the change in each element's spin–orbit energy is Mn +0.051, Ir −0.086, Se +0.029. That splits what two elements cause together equally between them, and would add up to the first part if second order were exact. Here the shares add up to −0.006, which is far from it, so they are at best a rough guide to which element causes the anisotropy.", "Orbital moments are means over a site's atoms, projected on orthogonalised (Löwdin) atomic orbitals, in second variation, and positive where parallel to the atom's spin.", "The dipolar part is summed over the spin density of the run without spin–orbit coupling. It leaves out each atom's field on itself, taking an atom to be all the points that lie nearest to it. With touching spheres as the atoms, it would be +0.026 meV per magnetic atom, in place of +0.025.", "In its projected form, r²SCAN sees the spin density only along the direction that is being tested, so a tilt of the spins away from that direction has no exchange field.", "The finest k-mesh has 1,536 points. The directions' energies are summed on it by tetrahedra, which have no smearing but converge more slowly with the k-mesh. The density, the spin and orbital moments and the elements' shares have a Gaussian smearing of 0.1 eV. The PAW data and the cutoff, of 627 eV, are the defaults of the DFT code."]}, "run_times": {"this_property": ["r²SCAN single point (12 atoms, 192 k-points, spin-polarised): 43 s on 8 vCPUs (Intel Xeon).", "NumPy and SciPy, dipolar sum over the spin density: 8 s on 8 vCPUs (Intel Xeon).", "r²SCAN single point with force-theorem magnetic anisotropy, continued from the converged state (12 atoms, 192 k-points, 1,536-point k-mesh for the non-self-consistent bands, spin-polarised): 7.3 min on 8 vCPUs (Intel Xeon).", "Together these used 65 vCPU-minutes."]}}